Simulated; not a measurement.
{"formula": "Ba3FeO4", "space_group": "R-3c", "property": "refractive index and optical absorption", "method": {"name": "r²SCAN+U by independent particles, moved to HSE06's gap, without excitons, local fields, phonons or spin–orbit coupling", "program": "dft", "known_error": "We have no test on magnets, and in our tests on 54 other crystals with direct gaps over 1.2 eV, it missed the refractive index measured below the gap by 3% on average."}, "notes": ["In a magnet one shift for all transitions is crude, and those within an ion's own shell, which colour many such crystals, are missing.", "The onsets share the error of HSE06's gap. In our tests on 44 magnetic insulators of 3d metals, HSE06 missed the measured gap, mostly an edge of absorption, by 0.7 eV on average, and was usually too wide.", "The remaining notes are on the crystal's structure and ground state.", "In our tests on oxides, the gap in r²SCAN with a U missed measured ones by 0.5 eV on average, and was about as often too wide as too narrow.", "r²SCAN+U can choose the wrong magnetic order, or give one to a crystal that really has none."], "values": {"refractive_index_at_long_wavelengths": 2.0, "electronic_permittivity": 4.0, "refractive_index_at_589_nm": 2.06, "refractive_index_at_589_nm_by_polarisation": {"across c": 2.04, "along c": 2.11}, "birefringence_at_long_wavelengths": 0.041, "birefringence_at_589_nm": 0.067, "abbe_number": 21, "onset_of_direct_absorption_at_1_per_μm_eV": 3.54, "onset_above_band_gap_eV": 0.23, "onset_of_direct_absorption_at_10_per_μm_eV": 3.88, "direct_absorption_at_589_nm_per_μm": 0, "efficiency_of_an_ideal_solar_cell_0.5_μm_thick_by_direct_absorption_percent": 1.2}, "structure": {"cell": {"a": 7.905, "c": 16.714}, "sites": [["Ba", "18e", 0.418, 0, 0.25], ["Fe", "6a", 0, 0, 0.25], ["O", "6b", 0, 0, 0], ["O", "18e", 0.7637, 0, 0.25]], "relaxed_in": "r²SCAN+U (U = 2.5 eV on Fe)", "starting_structure": "a guess, made by putting other elements into another crystal's structure, and relaxing or resizing it with learned potentials"}, "ground_state": {"method": "r²SCAN+U", "program": "dft", "energy_above_hull_meV_per_atom": 0, "magnetic_order": "antiferromagnetic"}, "notes_on_the_results": {"notes": ["Every transition is moved up by 0.64 eV, which makes the least direct gap 3.33 eV, as in HSE06. That is also its band gap, to within 0.02 eV.", "The transition across r²SCAN+U's least direct gap is weak: its Kane energy 2|p|²/m is 0.02 eV, as a mean over polarisations (0.04 across c and 0.00 along c). That is summed over the 2 transitions within about 0.03 eV of the lowest. The first transition at that point whose mean Kane energy is 1 eV or more lies 0.22 eV higher.", "Some polarisation reaches 1 per μm at 3.52 eV, and at 3.77 eV all of them do, a spread of 0.25 eV. By axis, it is first reached at 3.77 eV across c and 3.52 eV along c.", "Up to 10 eV, the mean ε₂, smoothed by 0.1 eV, has a peak of 5.2 at 8.4 eV."]}, "run_times": {"this_property": ["HSE06 single point with band energies (32 atoms, 16 k-points, bands at 2 k-points, spin-polarised): 40 s on 32 vCPUs (AMD EPYC).", "r²SCAN+U single point with independent-particle optics (32 atoms, 108 k-points, 338 bands, k·p interpolation between the k-points, spin-polarised): 2.7 min on 16 vCPUs (AMD EPYC).", "r²SCAN+U single point with independent-particle optics (32 atoms, 108 k-points, 1 k-point for the optics, 136 empty bands, spin-polarised): 51 s on 16 vCPUs (AMD EPYC).", "Together these used 79 vCPU-minutes."]}}